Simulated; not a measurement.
{"film": "amorphous InGaZnO₄ (cooled at 3 K/ps)", "defect": "one added H", "method": "Plane-wave PAW DFT in VASP 6.6.1, with the potentials In_d, Ga_d_GW, Zn, O and H, at 450 eV, in a periodic amorphous cell of about 72 metal atoms, made self-consistent at the one k-point (¼, ¼, ¼). Each run begins with a rough one in PBEsol, which in a charged cell gives a BRMIX warning, as it starts from neutral atoms. Every run is a single point at a structure that r²SCAN relaxed in our DFT code, in a cell that a learned potential had quenched. A defect's structure is a minimum from a search about one site. It needn't be the lowest there, nor its charge the stable one. The cell has one defect for about 100 O, and a uniform background cancels any charge. Its O are matched to the perfect film's by the least movement, which also names any vacant site, and a distance from the defect is from the nearest of that site and its H. The O K edge is the absorption of X-rays by one O's 1s electron, in the dipole approximation, as the mean of three polarisations. The cell is made self-consistent, without spin, with a whole 1s electron or half of one taken from that O and from the cell, in the meta-GGA r²SCAN or LAK. With that density held, the empty levels are found at four special k-points. A line's energy is its level, plus the cost in total energy of the whole hole in the same functional, plus one constant for each method, which puts crystalline ZnO's highest peak at 537.6 eV, the median of seven published spectra, which span 1.1 eV. Lines are Gaussians, 1 eV wide at half height, and there are no vibrations or excitations of a second electron. Everything is for 528 to 548 eV. The edge is where the cross-section first reaches 0.25 Mb, the mean energy is weighted by it, and a peak is a maximum that stands out by 3% of the highest. An initial-state shift is the depth of r²SCAN's 1s level with no hole, less the mean in the perfect cell. For that, the levels of the half of the atoms that lie furthest from the defect are aligned with the perfect cell's. The O is the hydroxyl's, or at a vacancy the one within 4 Å whose level the vacancy changes most, up or down. It's compared with the O at the same site of the perfect film. A film's spectrum would be the mean over all its O. The initial-state shifts aren't corrected for the charged defect's periodic images or background. In, Ga and Zn count as bonded to O within 2.65, 2.35 and 2.5 Å, and to H within 2.45, 2.2 and 2.25, and H to O within 1.3.", "film's_making": "The film is modelled by 8 cubic, periodic and stoichiometric cells of 168 atoms, with no surface and no hydrogen of their own. A learned potential cooled each from a melt, at 3 K/ps from 1,900 to 700 K, at no pressure. r²SCAN relaxed the cells to zero pressure, though a cube keeps a shear stress of about 1 GPa, and aged them: it put a vacancy (neutral, and +2) or a proton at each O, or a hydride beside each metal atom, relaxed, undid that and relaxed again, and kept any form that was over 0.04 eV lower with no O–O or metal–metal bond. A wider search can still find lower ones. A sputtered or ALD film isn't made so, and its structure may differ.", "known_errors": "At three sites in r²SCAN with a whole hole, a 3×3×3 mesh in place of the four k-points changed the cross-section by 1% on average, and moved the edge and peaks by at most 0.1 eV, though a faint peak can come or go. No larger cell was tried, and no second code has repeated a spectrum.", "lab_check": "Six measured peaks of crystalline β-Ga₂O₃, In₂O₃ and Mg(OH)₂ were compared with our nearest ones. On the scale that we had fixed beforehand, from the highest peaks of ZnO and MgO, r²SCAN's with a whole hole were 1.0 eV off on average, or 30% of the peaks' spacing, which misses our bar of 15%. That matched different peaks of MgO, so after seeing the spectra we set the scale here on ZnO alone. On it the miss is 0.5 eV (15%) with a whole hole in either functional, which is no fresh test. Half a hole does as well on the oxides, but gives no separate first peak in the hydroxide. The heights weren't checked, and we found no measured spectrum of a film like these or of a defect.", "series": "O K edges: added H atoms in amorphous InGaZnO₄ (cooled at 3 K/ps)", "cell": {"name": "cell 1, site 120", "atoms_with_no_defect": "In24 Ga24 Zn24 O96", "side_Å": 12.86, "film's_density_g/cm³": 5.88}, "charge": "+1", "hydrogen_is": "a hydroxyl", "atoms_within_4_Å_of_the_defect_or_described_below,_by_their_numbers_in_this_cell,_xyz_in_Å": "H 168: 0.00 0.00 0.00; O 88: 0.75 0.18 0.59; O 115: -0.27 -1.87 -1.01; Zn 50: -1.90 -1.49 -0.09; Zn 59: 1.53 2.00 -0.20; In 13: 1.42 -2.20 0.26; O 106: -2.66 0.36 0.25; In 22: 0.28 1.26 2.46; O 166: -0.20 2.77 -0.94; O 108: 0.59 0.29 -3.10; O 107: 2.72 -1.29 -1.14; Ga 40: 2.28 0.00 -2.43; O 98: -0.86 -0.30 3.21; O 72: -1.59 2.24 1.90; In 17: -2.15 2.65 -0.14; O 151: 2.07 2.16 1.81; Zn 66: -0.08 2.14 -2.78; O 120: 2.76 1.62 -1.69; In 19: -2.74 0.33 2.42; O 147: 0.64 -3.09 2.00; O 127: -2.10 -2.98 1.15; In 10: -0.58 -2.33 -3.01", "O": "atom 88", "is": "a hydroxyl's O", "neighbours_(and_how_many_O_each_metal_has)": "Zn at 2.13 Å (5 O), In at 2.21 Å (5 O), In at 2.49 Å (6 O); H at 0.970 Å", "from_the_defect_Å": 0.97, "in_the_perfect_film": "Zn at 1.97 Å (4 O), In at 2.08 Å (5 O), In at 2.17 Å (6 O)", "moved_from_there_Å": 0.18, "initial-state_shift_in_r²SCAN_eV": 1.04, "of_which_the_change_from_the_perfect_film_eV": 1.46, "absorption_in_the_perfect_film": {"cross-section_in_Mb_at_every_0.5_eV_from_528_eV": {"r²SCAN, whole hole": "0.00 0.00 0.00 0.00 0.03 0.10 0.25 0.46 0.62 0.78 0.84 0.89 0.97 0.86 0.64 0.49 0.46 0.49 0.53 0.57 0.61 0.71 0.78 0.71 0.58 0.45 0.38 0.35 0.33 0.30 0.30 0.30 0.30 0.34 0.38 0.40 0.43 0.47 0.48 0.44 0.43", "r²SCAN, half a hole": "0.00 0.00 0.00 0.02 0.06 0.16 0.32 0.48 0.65 0.73 0.77 0.96 1.14 1.02 0.77 0.63 0.60 0.64 0.65 0.65 0.71 0.85 0.93 0.90 0.73 0.57 0.50 0.45 0.39 0.37 0.36 0.35 0.37 0.41 0.44 0.45 0.48 0.50 0.48 0.47 0.48", "LAK, whole hole": "0.00 0.00 0.00 0.01 0.04 0.11 0.28 0.47 0.62 0.79 0.86 0.90 0.95 0.84 0.63 0.49 0.46 0.48 0.51 0.55 0.59 0.67 0.73 0.66 0.54 0.43 0.37 0.34 0.32 0.29 0.29 0.31 0.31 0.35 0.39 0.40 0.43 0.48 0.47 0.43 0.42"}, "peaks_in_eV_(and_Mb)": {"r²SCAN, whole hole": "534.0 (0.97), 539.0 (0.78), 546.8 (0.48)", "r²SCAN, half a hole": "534.0 (1.15), 539.1 (0.94)", "LAK, whole hole": "533.9 (0.95), 538.9 (0.73), 546.7 (0.48)"}, "edge_eV": {"r²SCAN, whole hole": 530.99, "r²SCAN, half a hole": 530.78, "LAK, whole hole": 530.92}, "mean_energy_eV": {"r²SCAN, whole hole": 538.33, "r²SCAN, half a hole": 538.37, "LAK, whole hole": 538.3}}, "absorption_with_the_defect": {"cross-section_in_Mb_at_every_0.5_eV_from_528_eV": {"r²SCAN, whole hole": "0.00 0.00 0.00 0.00 0.00 0.00 0.00 0.01 0.05 0.12 0.24 0.49 0.75 1.03 1.27 1.34 1.20 0.93 0.74 0.60 0.63 0.79 0.79 0.68 0.61 0.57 0.54 0.50 0.47 0.46 0.43 0.41 0.37 0.34 0.34 0.35 0.35 0.38 0.45 0.51 0.54", "r²SCAN, half a hole": "0.00 0.00 0.00 0.00 0.00 0.00 0.00 0.01 0.05 0.13 0.27 0.41 0.56 0.69 0.78 1.09 1.26 1.07 0.85 0.73 0.85 1.04 0.97 0.82 0.79 0.80 0.73 0.65 0.62 0.58 0.55 0.50 0.43 0.41 0.41 0.39 0.40 0.46 0.53 0.60 0.62", "LAK, whole hole": "0.00 0.00 0.00 0.00 0.00 0.00 0.00 0.01 0.05 0.13 0.23 0.47 0.78 1.10 1.34 1.34 1.16 0.93 0.75 0.60 0.58 0.73 0.76 0.65 0.59 0.54 0.52 0.49 0.45 0.45 0.43 0.41 0.36 0.33 0.33 0.34 0.36 0.37 0.44 0.50 0.54"}, "peaks_in_eV_(and_Mb)": {"r²SCAN, whole hole": "535.4 (1.34), 538.7 (0.82)", "r²SCAN, half a hole": "535.9 (1.26), 538.6 (1.04)", "LAK, whole hole": "535.2 (1.37), 538.8 (0.77)"}, "edge_eV": {"r²SCAN, whole hole": 533.02, "r²SCAN, half a hole": 532.93, "LAK, whole hole": 533.07}, "mean_energy_eV": {"r²SCAN, whole hole": 539.09, "r²SCAN, half a hole": 539.64, "LAK, whole hole": 539.03}}, "change_from_the_perfect_film_eV": {"edge": {"r²SCAN, whole hole": 2.03, "r²SCAN, half a hole": 2.15, "LAK, whole hole": 2.15}, "mean energy": {"r²SCAN, whole hole": 0.76, "r²SCAN, half a hole": 1.27, "LAK, whole hole": 0.74}}, "run_times": ["r²SCAN ground state, with core levels and field gradients, in VASP, 2 runs (168 to 169 atoms): 471 to 548 s each on 16 vCPUs (Intel Xeon).", "r²SCAN single point with a core hole, and its absorption at that density, in VASP, 2 runs (168 to 169 atoms): 2,304 to 2,562 s each on 16 vCPUs (AMD EPYC, Intel Xeon).", "r²SCAN single point with half a core hole, and its absorption at that density, in VASP, 2 runs (168 to 169 atoms): 2,078 to 2,498 s each on 16 vCPUs (AMD EPYC).", "LAK single point with a core hole, and its absorption at that density, in VASP, 2 runs (168 to 169 atoms): 1,905 to 2,374 s each on 16 vCPUs (Intel Xeon).", "LAK ground state, with core levels and field gradients, in VASP, 2 runs (168 to 169 atoms): 669 to 903 s each on 16 vCPUs (AMD EPYC, Intel Xeon)."]}